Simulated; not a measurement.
{"formula": "NiFe2Cl8", "space_group": "C2/m", "property": "band gap", "method": {"name": "HSE06, without phonons or spin–orbit coupling", "program": "dft", "known_error": "In our tests on 44 magnetic insulators of 3d metals, HSE06 missed the measured gap, mostly an edge of absorption, by 0.7 eV on average, and was usually too wide."}, "notes": ["Whether the gap is direct is judged in the zone of the magnetic cell, which is twice as large as the crystal's primitive cell and folds its bands.", "Excitations within a partly filled d shell can absorb light far below this gap.", "The remaining notes are on the crystal's structure and ground state.", "r²SCAN+U+rVV10 can choose the wrong magnetic order, or give one to a crystal that really has none."], "caution": "The crystal's structure or ground state is in some doubt; see the notes after the results.", "structure": {"cell": {"a": 12.577, "b": 7.336, "c": 5.904, "beta": 92.79}, "sites": [["Ni", "2a", 0, 0, 0], ["Fe", "4i", 0.1713, 0, 0.6183], ["Cl", "4i", 0.1626, 0, 0.2403], ["Cl", "4i", 0.337, 0, 0.7234], ["Cl", "8j", 0.0799, 0.2289, 0.7688]], "relaxed_in": "r²SCAN+U+rVV10 (U = 2.4 eV on Ni and 2.5 eV on Fe)", "starting_structure": "a calculated one from the Alexandria database"}, "values": {"band_gap_eV": 3.31, "gap_type": "indirect, but nearly direct", "least_direct_gap_eV": 3.34, "sizes_of_the_largest_moments_within_atomic_spheres_μB": {"Fe": 3.89, "Ni": 1.66, "Cl": 0.2}}, "ground_state": {"method": "r²SCAN+U+rVV10", "program": "dft", "energy_above_hull_meV_per_atom": 70, "band_gap_eV": 2.5, "magnetic_order": "antiferromagnetic"}, "notes_on_the_results": {"notes": ["The remaining notes are on the crystal's structure and ground state.", "The crystal's relaxation moved far from the starting structure."]}, "run_times": {"this_property": ["HSE06 single point with band energies (22 atoms, 18 k-points, bands at 7 k-points, spin-polarised): 62 s on 16 vCPUs (Intel Xeon)."]}}